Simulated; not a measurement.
{"formula": "Rb4CuGe2O7", "space_group": "P-1", "property": "magnetic ground state among collinear orders", "method": {"name": "r²SCAN", "program": "dft", "known_error": "On insulators without a U in our tests, it told rightly whether a magnet has a net moment or is an antiferromagnet in 124 of 135, missed measured ordered moments by 0.4 μB on average, and gave an order to 9 of 22 that really have none. Its competing phases and elements may have used any of our builds. Put on one zero, their energies agreed within 0.13 meV per atom in nine of ten, but about one magnetic run in fifty ended in another state."}, "notes": ["The moments are spins alone, and a site's is that within a sphere whose radius is about 0.4 of its atom's shortest bond.", "A label such as O2 counts that element's sites, in the structure's order."], "caution": "Some of these results are doubtful; see the notes after them.", "structure": {"cell": {"a": 6.344, "b": 7.263, "c": 7.294, "alpha": 115, "beta": 107.12, "gamma": 98.99}, "sites": [["Rb", "2i", 0.1884, 0.7773, 0.42], ["Rb", "2i", 0.4468, 0.7257, 0.954], ["Cu", "1a", 0, 0, 0], ["Ge", "2i", 0.271, 0.2697, 0.4234], ["O", "1h", 0.5, 0.5, 0.5], ["O", "2i", -0.0024, 0.7412, 0.7512], ["O", "2i", 0.287, 0.2615, 0.6585], ["O", "2i", 0.3019, 0.0454, 0.2177]], "relaxed_in": "r²SCAN", "starting_structure": "a calculated one from the Open Quantum Materials Database"}, "values": {"magnetic_order": "antiferromagnetic", "kind_of_order_is_decided_in_this_method": true, "net_moment_μB_per_formula_unit": 0.0, "site_moments_μB": {"Cu": [0.63, -0.63], "O2": [0.09, -0.09], "O4": [0.08, -0.08]}, "list_of_orders": [{"order": "the ground state's order (spins opposed in none of the Cu–Cu pairs at 6.34 Å, none at 7.26 Å and all at 7.29 Å)", "energy_meV_per_magnetic_atom": -0.8}, {"order": "spins opposed in none of the Cu–Cu pairs at 6.34 Å, all at 7.26 Å and none at 7.29 Å", "energy_meV_per_magnetic_atom": -0.8}, {"order": "spins opposed in all of the Cu–Cu pairs at 6.34 Å, none at 7.26 Å and all at 7.29 Å", "energy_meV_per_magnetic_atom": -0.8}, {"order": "spins opposed in all of the Cu–Cu pairs at 6.34 Å, all at 7.26 Å and none at 7.29 Å", "energy_meV_per_magnetic_atom": -0.8}, {"order": "parallel spins", "energy_meV_per_magnetic_atom": 0}]}, "ground_state": {"method": "r²SCAN", "program": "dft", "energy_above_hull_meV_per_atom": 21}, "notes_on_the_results": {"notes": ["By their coarse meshes of k-points, the list's energies can be several meV off.", "The lowest orders that were compared lie within 1 meV per magnetic atom of each other, so in this method the crystal would order only below about 10 K, if at all, unless other pairs of spins couple more strongly.", "Spins are parallel out to 7.26 Å, and opposed in all of the Cu–Cu pairs at 7.29 Å and in all at 7.73 Å. The spins form alternating (001) layers, 6.1 Å apart. With its spins parallel, the net moment is 1.00 μB per formula unit, which counts the spin outside the spheres too.", "This is the lowest state found from nine collinear starts. The list's distances and energies, per Cu, are from rougher runs with fewer k-points, on the structure relaxed from parallel spins. With the full k-points, and relaxed only where that promised a gain, this state lies 0.8 meV per Cu below parallel spins. Relaxing this order promised next to no gain, so its structure is the one to which the parallel start relaxed. The list leaves out further states, from −0.1 up.", "Without a U, the gap in r²SCAN of a compound with moments on an open d shell can be several times too narrow."]}}